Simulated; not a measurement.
{"formula": "Ca3Hf2TiAs6", "space_group": "C2/m", "property": "plasma frequency and Fermi velocity", "method": {"name": "r²SCAN", "program": "The DFT code and BoltzTraP2 26.3.1", "known_error": "In our tests on 28 metals, its plasma frequencies missed the measured ones by 13% in the median and were mostly too high, most of all in the magnets Fe and FeSn, at 1.7 and 2.6 times the measured."}, "notes": ["BoltzTraP2 interpolated the bands from 597 irreducible k-points. The sums over the Fermi surface are at 300 K, without spin–orbit coupling. The plasma frequency is Drude's, unscreened. All electrons are taken to have one mean free path λ, which isn't calculated. Correlations that make electrons heavier are left out."], "values": {"plasma_frequency_eV": 2.22, "rms_fermi_velocity_1e5_m_per_s": 5.48, "resistivity_times_mean_free_path_1e-16_ohm_m2": 56.3, "lowest_plasma_frequency_eV": 1.87, "highest_plasma_frequency_eV": 2.39, "resistivity_times_mean_free_path_along_best_axis_1e-16_ohm_m2": 48.9, "resistivity_times_mean_free_path_along_worst_axis_1e-16_ohm_m2": 74.4}, "structure": {"cell": {"a": 6.758, "b": 11.71, "c": 7.118, "beta": 108.48}, "sites": [["Ca", "2a", 0, 0, 0], ["Ca", "4g", 0, 0.3317, 0], ["Hf", "4h", 0, 0.1663, 0.5], ["Ti", "2d", 0, 0.5, 0.5], ["As", "4i", 0.2474, 0, 0.721], ["As", "8j", 0.2365, 0.3367, 0.7202]], "relaxed_in": "r²SCAN", "starting_structure": "a calculated one from the Alexandria database"}, "ground_state": {"method": "r²SCAN", "program": "dft", "energy_above_hull_meV_per_atom": 7, "magnetic_order": "none"}, "notes_on_the_results": {"notes": ["The plasma frequency is 2.39 eV along a, 2.35 along b and 1.87 normal to the ab plane, with a root mean square of 2.22. On their own k-mesh, these sums have 0.14 states per eV and atom at the Fermi level.", "The resistivity times λ is 48.9 × 10⁻¹⁶ Ω m² along a, 51.4 along b and 74.4 normal to the ab plane, with a harmonic mean of 56.3."]}, "run_times": {"this_property": ["r²SCAN single point with band energies, 5 runs (12 atoms, 180 k-points): from 16 s (bands at 88 k-points) to 34 s (bands at 320 k-points) on 16 vCPUs (AMD EPYC), summing to 2.1 min.", "BoltzTraP2, band interpolation and Boltzmann transport, 3 runs (12 atoms, 6 bands): from 4 s (88 irreducible k-points) to 4 s (597 irreducible k-points) on 4 vCPUs (AMD EPYC), summing to 12 s.", "Together these used 35 vCPU-minutes."]}}